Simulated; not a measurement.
{"formula": "Si2BP", "space_group": "I-42d", "property": "electric field gradients and quadrupole couplings", "method": {"name": "r²SCAN", "program": "dft", "known_error": "In our tests on 74 crystals, 83 quadrupole couplings of various elements lay typically 10% from the measured ones, and within 25% four times in five, though small ones can be far off."}, "notes": ["The gradients are for atoms at rest. Vzz is the tensor's principal value of largest size. A coupling is the size of eQVzz/h, for the isotope's tabulated quadrupole moment Q (Stone, IAEA, INDC(NDS)-0833, 2021)."], "structure": {"cell": {"a": 4.966, "c": 9.861}, "sites": [["Si", "8d", 0.2011, 0.25, 0.125], ["B", "4a", 0, 0, 0], ["P", "4b", 0, 0, 0.5]], "relaxed_in": "r²SCAN", "starting_structure": "a calculated one from the Alexandria database"}, "values": {"sites": {"Si": {"Vzz_1e21_V_per_m2": -6.75, "asymmetry": 0.6}, "B": {"Vzz_1e21_V_per_m2": 0.029, "asymmetry": 0.0, "Vzz_axis": "along c", "isotope": "11B", "quadrupole_coupling_size_MHz": 0.028, "highest_NQR_line_MHz": 0.014}, "P": {"Vzz_1e21_V_per_m2": -0.49, "asymmetry": 0.0}}}, "ground_state": {"method": "r²SCAN", "program": "dft", "energy_above_hull_meV_per_atom": 38, "magnetic_order": "none"}, "notes_on_the_results": {"notes": ["By Löwdin's projections, B's p orbital along the axis of Vzz holds 1.00 electrons, and the two across it 1.01 each on average. These counts move charge from anions to cations, so they compare only between sites with like neighbours, and to about 0.03 electron. In our tests an imbalance of under 0.2 electron followed the gradient poorly.", "The remaining notes are on the crystal's structure and ground state.", "At its size, the gap in r²SCAN is typically 20 to 40% too narrow, by our tests, and can be under half the real one."]}, "run_times": {"this_property": ["r²SCAN single point with electric field gradients (8 atoms, 400 k-points): 5 s on 4 vCPUs (AMD EPYC).", "r²SCAN single point (8 atoms, 400 k-points): 7 s on 4 vCPUs (AMD EPYC).", "Together these used 48 vCPU-seconds."]}}